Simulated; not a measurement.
{"formula": "Zn2GeSiN4", "space_group": "I-4", "property": "barrier to an ion's migration", "of": {"ion": "Zn", "charge": 2, "mechanism": "vacancy", "path": "the easiest"}, "method": {"name": "r²SCAN in a supercell, on paths from nudged elastic bands in the learned potential PET-MAD", "program": "The DFT code, with UPET 0.3.1 and ASE 3.30 for the paths", "known_error": "For doubly charged ions in crystals without moments we have compared only four barriers with measurements, which plain r²SCAN missed by 0.1 to 0.3 eV, three of them too low."}, "notes": ["The barrier is the least energy, above the lowest form of one isolated vacancy, at which the hops that were found join into an endless path. The energy to make the vacancy, its binding to other defects, and zero-point motion are left out.", "The supercell has 64 atoms and repeats every 9.0 Å, with the crystal's lattice held. The vacancy is made by removing Zn²⁺, against a uniform background charge, so no polaron goes with it.", "The potential's own figures, the neighbours at the saddle and the size corrections come from structures that the learned potential PET-MAD relaxed and DFT didn't. The potential was trained on r²SCAN, and has no notion of charge.", "Each energy has its own size correction, for the strain between the defect and its periodic copies, which the potential finds in a cell of 320 atoms. By a sum over point charges, the charge's interaction with its copies makes the barrier too high by about 0.8 eV divided by the static permittivity, which wasn't calculated.", "An element's sites are numbered in the order in which the structure lists them.", "The search follows a limited number of forms and hops, and can miss a lower path.", "Fixed settings of the search for hops, unless a run says otherwise: BFGS relaxes the defect's forms to 0.015 eV/Å or for 150 steps, whichever comes first. Each hop is first relaxed halfway along, in up to 5 of the roomiest ways past the atoms in between. Only hops that may bear on a barrier, and a few more, get a band, by one of those ways. Another way gets one only if its middle lies below that band's top, so a lower way can be missed. A band starts with 5 to 9 images between its ends, and has springs of 1 eV/Å² and the improved tangent. FIRE moves it to 0.3 eV/Å or for 25 steps, and then, with its top image climbing and looser limits for the others, to 0.04 eV/Å or for 80 steps. A band that passes a resting place is split there. A top image that hasn't settled is then moved on its own, by BFGS. A hop is given up if its ends relax to other places, if over 0.12 eV/Å is left on its top image, or if an atom jumps over 2.2 Å between images. In a larger cell BFGS relaxes each form and saddle to 0.01 eV/Å or for 110 steps, with a saddle kept from moving along its unstable mode, or along its band if none is found. It counts as lost there if its fastest atom's distance to one of its 4 nearest neighbours changes by over 0.3 Å. Any band still running 120 minutes into the search is stopped, and so is any relaxation at 180 minutes.", "Fixed settings of the denser bands in PET-MAD: up to 12 hops that still have no saddle, and may decide the easiest path or the barrier that was asked for, get such bands from two starts, and keep the lower. Those have 7 to 35 images between their ends, whatever number the run has set, and springs of 5 eV/Å². FIRE moves them whole for up to 250 steps, and only then do their top images climb, by BFGS. They are given up 220 minutes into the search, and in this potential the search's other two limits on time are 180 minutes longer than usual.", "Fixed settings of DFT's correction of a hop: it takes up to 10 quasi-Newton steps, which start from the potential's force constants and move no atom over 0.2 Å. They end once the next is predicted to change the energy by under 0.02 eV, or 0.06 after the last that is allowed, and that change is added. A saddle whose first forces reach 0.15 eV/Å (rms) is also tested by a step off it, if any step is left.", "The remaining notes are on the crystal's structure and ground state.", "The gap in r²SCAN is typically 20 to 30% too narrow, by our tests."], "caution": "Some of these results are doubtful; see the notes after them.", "structure": {"cell": {"a": 4.496, "c": 8.515}, "sites": [["Zn", "2a", 0, 0, 0], ["Zn", "2c", 0, 0.5, 0.25], ["Ge", "2b", 0, 0, 0.5], ["Si", "2d", 0, 0.5, 0.75], ["N", "8g", 0.2059, 0.2607, 0.6299]], "relaxed_in": "r²SCAN", "starting_structure": "a calculated one from the Open Quantum Materials Database"}, "values": {"barrier_eV": 1.26, "path_crosses_the_crystal": "in all three directions", "hops_calculated_in_DFT": [{"between": "Zn2 and Zn1", "length_Å": 3.1, "direction": "along ⟨201⟩", "saddle_above_the_lowest_form_eV": 1.26}], "neighbours_of_the_moving_ion": {"at_the_limiting_saddle": "2 N at 1.84 to 2.15 Å, 3 more N at 2.30 to 2.50 Å and 1 Si at 2.57 Å", "nearest_other_atom_there": "Ge at 2.62 Å", "nearest_N_there_had_they_not_moved": "1.63 to 2.19 Å", "nearest_N_when_it_is_on_its_lattice_site": "4 at 2.03 Å"}, "size_correction_in_the_barrier_eV": -0.07, "by_the_learned_potential_alone": {"barrier_eV": 1.25, "energies_along_the_limiting_hop_without_size_correction_eV": [0.0, 0.42, 1.0, 1.32, 1.06, 0.52, 0.16], "limiting_hop_bows_by_Å": 0.3}}, "ground_state": {"method": "r²SCAN", "program": "dft", "energy_above_hull_meV_per_atom": 9, "magnetic_order": "none"}, "notes_on_the_results": {"notes": ["As the potential relaxes it, without DFT, the vacancy is lowest at Zn2. It is 0.16 eV higher at Zn1.", "For the vacancy and the saddle, DFT's energy is that of a structure which the potential relaxed and DFT didn't, since DFT's forces on it were already small.", "On the potential's vacancy and saddle, r²SCAN found forces of 0.09 eV/Å (rms), for which the change from relaxing, under 0.02 eV, was only estimated.", "In the supercell the potential has 1.32 eV for the saddle that limits its own easiest path, and on the same structures, with no atom moved, a second potential, PET-OMat, has 1.31 eV."]}, "run_times": {"this_property": ["The learned potential PET-MAD, relaxations and nudged elastic bands for a vacancy's hops, then single points of the smaller cell in PET-OMat (63 atoms, at least 1 path, minima and saddles relaxed again with 319 atoms): 2.0 min on 16 vCPUs (AMD EPYC).", "The learned potential PET-MAD, finite-difference Hessian to precondition DFT's steps, 2 runs (63 atoms): 52 to 54 s each on 4 vCPUs (AMD EPYC).", "r²SCAN single point, 2 runs (63 atoms, 1 k-point, charged cell): 13 to 18 s each on 4 vCPUs (AMD EPYC).", "Together these used 41 vCPU-minutes."]}}